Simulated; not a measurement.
{"formula": "C8H17NO8", "space_group": "P-1", "property": "refractive index and optical absorption", "method": {"name": "r²SCAN+rVV10 by independent particles, moved to HSE06's gap, without excitons, local fields, phonons or spin–orbit coupling", "program": "dft", "known_error": "In our tests on three crystals of molecules or rare-gas atoms the refractive index was 6 to 9% too high, partly because their relaxed cells are denser than the measured ones."}, "notes": ["The onsets rest on HSE06's gap, which is too narrow in such crystals, and leave out excitons, which lower a real edge and so take back much of that error, or reverse it. In our two tests, that gap lay 0.3 and 0.4 eV above the measured edge of absorption.", "Coordinates of k are in the reciprocal axes of the conventional cell.", "The remaining notes are on the crystal's structure and ground state.", "In a crystal of molecules, the gap in r²SCAN+rVV10 was typically 35 to 45% narrower than by G₀W₀ in our tests."], "values": {"refractive_index_at_long_wavelengths": 1.56, "electronic_permittivity": 2.44, "refractive_index_at_589_nm": 1.57, "refractive_index_at_589_nm_by_polarisation": {"nearly perpendicular to the ac plane": 1.55, "at 28° from a": 1.58, "at 45° from c": 1.59}, "birefringence_at_long_wavelengths": 0.04, "birefringence_at_589_nm": 0.042, "abbe_number": 70, "onset_of_direct_absorption_at_1_per_μm_eV": 6.25, "onset_above_band_gap_eV": 0.11, "onset_of_direct_absorption_at_10_per_μm_eV": 6.27, "direct_absorption_at_589_nm_per_μm": 0, "efficiency_of_an_ideal_solar_cell_0.5_μm_thick_by_direct_absorption_percent": 0.0}, "structure": {"cell": {"a": 7.583, "b": 8.039, "c": 9.995, "alpha": 98.72, "beta": 106.97, "gamma": 105.23}, "sites": [["C", "2i", 0.0705, 0.171, 0.3892], ["C", "2i", 0.087, 0.7856, 0.5579], ["C", "2i", 0.2269, 0.3467, 0.4069], ["C", "2i", 0.2794, 0.8155, 0.2093], ["C", "2i", 0.2865, 0.5623, 0.0388], ["C", "2i", 0.3109, 0.9264, 0.1037], ["C", "2i", 0.3147, 0.6845, 0.9406], ["C", "2i", 0.3954, 0.3121, 0.3678], ["H", "2i", 0.077, 0.8745, 0.8174], ["H", "2i", 0.1099, 0.5368, 0.3725], ["H", "2i", 0.1388, 0.0959, 0.4591], ["H", "2i", 0.1242, 0.7568, 0.1895], ["H", "2i", 0.1329, 0.4883, 0.0122], ["H", "2i", 0.1677, 0.2935, 0.7004], ["H", "2i", 0.1784, 0.1379, 0.772], ["H", "2i", 0.2399, 0.0274, 0.1097], ["H", "2i", 0.2483, 0.6112, 0.8278], ["H", "2i", 0.2835, 0.4181, 0.521], ["H", "2i", 0.3223, 0.5814, 0.2525], ["H", "2i", 0.351, 0.8944, 0.3206], ["H", "2i", 0.3638, 0.4668, 0.0324], ["H", "2i", 0.4065, 0.8017, 0.5852], ["H", "2i", 0.4673, 0.9915, 0.1284], ["H", "2i", 0.4705, 0.7493, 0.9628], ["H", "2i", 0.5142, 0.7149, 0.2238], ["O", "2i", 0.0028, 0.9336, 0.7539], ["O", "2i", 0.026, 0.6852, 0.4325], ["O", "2i", 0.1473, 0.4469, 0.3168], ["O", "2i", 0.2247, 0.8172, 0.9595], ["O", "2i", 0.2563, 0.2581, 0.7753], ["O", "2i", 0.2609, 0.8503, 0.6407], ["O", "2i", 0.4457, 0.367, 0.2732], ["O", "2i", 0.4818, 0.2211, 0.4486], ["N", "2i", 0.3615, 0.6681, 0.1913]], "relaxed_in": "r²SCAN+rVV10", "starting_structure": "a measured one from the Crystallography Open Database"}, "ground_state": {"method": "r²SCAN+rVV10", "program": "dft", "energy_above_hull_meV_per_atom": 160, "magnetic_order": "none"}, "notes_on_the_results": {"notes": ["Every transition is moved up by 1.31 eV, which makes the least direct gap 6.25 eV, as in HSE06. The band gap in HSE06 is 6.14 eV, and without phonons nothing is absorbed between the two.", "The transition across r²SCAN+rVV10's least direct gap, at a point near k = (0.34, −0.02, 0.27), is weak: its Kane energy 2|p|²/m is 0.22 eV, as a mean over polarisations. The first transition at that point whose mean Kane energy is 1 eV or more lies 2.14 eV higher. But absorption is strong just above that gap, so the transition across the least direct gap doesn't describe the edge.", "Some polarisation reaches 1 per μm at 6.25 eV, and at 7.16 eV all of them do, a spread of 0.91 eV. The first polarisation lies at 24° from a and the last at 10° from b, 89° apart. In between, the strongest absorption falls back to 0.10 per μm, at 6.51 eV.", "Up to 13 eV, the mean ε₂, smoothed by 0.1 eV, has peaks of 1.5 at 8.3 eV and 1.2 at 9.0 eV."]}, "run_times": {"this_property": ["HSE06 single point with band energies (68 atoms, 12 k-points, bands at 8 k-points): 32 s on 16 vCPUs (AMD EPYC).", "r²SCAN+rVV10 single point with independent-particle optics (68 atoms, 36 k-points, 248 bands, k·p interpolation between the k-points): 35 s on 16 vCPUs (AMD EPYC).", "r²SCAN+rVV10 single point with independent-particle optics (68 atoms, 36 k-points, 1 k-point for the optics, 103 empty bands): 33 s on 16 vCPUs (AMD EPYC).", "Together these used 27 vCPU-minutes."]}}